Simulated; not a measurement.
{"material": "amorphous La₀.₈Hf₀.₂O₁.₆ on monolayer MoS₂", "family": "amorphous insulators on monolayer channels", "design": {"channel": "MoS2", "host": "La", "guest": "Hf", "share": 0.2, "nitrogen": 0}, "what": "one cell of amorphous La₀.₈Hf₀.₂O₁.₆", "formula": "Hf7La28O56", "method": "Quenched from the melt with the learned potential PET-MAD, which also gave the vibrations, and relaxed with its cell in r²SCAN (our DFT code). The gap with vibrations is from one snapshot, so its difference from the gap at rest is noisy. A gap is at Γ. It passes over one filled level for every 20 anions, and up to as many empty ones that are spread over fewer than ten atoms. The optical permittivity is from r²SCAN in VASP.", "check_against_measurements": {"summary": "This method failed its check, against 20 barriers for holes by photoemission on MoS₂ and WS₂ of one or more layers. A change of insulator was 1.31 eV off (root mean square), where 0.5 was allowed and predicting no change gives 1.28. The values were 1.0 eV off, and the worst, one each of TiO₂ and ZnO, 2.5 eV. Three changes of channel on silica were 0.95 eV off, against 0.57. Six conduction edges by internal photoemission were from 0.4 eV too low to 1.4 eV too high. These figures are from before hydrogen was tethered to the anions in the melt. The channel's gap, which the barrier for electrons subtracts, is unchecked, as are the density, the permittivity and the bonds.", "properties": {}}, "caveats": ["By our own rule, a cell is partly crystallised if its cations' strongest Bragg peak is over half a perfect crystal's. Glassy ones have 0.15 to 0.4 of it, and some lie between.", "The hybrid's gaps of these glasses can miss those of real films by about 2 eV either way. Silica's is 9.9 eV against a measured 8.9 (Afanas'ev and Stesmans, 2000)."], "quench_ps": 14.1, "partly_crystallised": true, "density_g_cm3": 6.679, "optical_permittivity_zz": 4.196, "gap_ev": {"r2scan": 3.951, "hse06": 4.953, "dielectric_dependent_pbe0": 5.594, "dielectric_dependent_pbe0_with_vibrations": 5.372}, "cations": {"Hf": {"anions_around": 5.571, "median_bond_angstrom": 2.085}, "La": {"anions_around": 6.5, "median_bond_angstrom": 2.463}}, "largest_force_left_ev_angstrom": 0.038, "structure_from_learned_potential": {"lattice_angstrom": [[11.434, 0.0, 0.0], [0.0, 11.434, 0.0], [0.0, 0.0, 11.434]], "sites_fractional": [["O", 0.8761, 0.8702, 0.7243], ["O", 0.9132, 0.894, 0.3029], ["O", 0.5177, 0.4608, 0.6517], ["La", 0.6894, 0.5936, 0.2628], ["O", 0.3901, 0.7235, 0.5959], ["La", 0.9564, 0.4392, 0.4161], ["La", 0.7771, 0.901, 0.4596], ["La", 0.9812, 0.7199, 0.1948], ["O", 0.4737, 0.9658, 0.8087], ["O", 0.3704, 0.7142, 0.3476], ["O", 0.4561, 0.9228, 0.4704], ["O", 0.0764, 0.107, 0.1945], ["O", 0.5071, 0.93, 0.1386], ["Hf", 0.5155, 0.3428, 0.785], ["La", 0.0029, 0.6894, 0.67], ["O", 0.08, 0.9579, 0.8511], ["O", 0.8572, 0.3646, 0.9214], ["O", 0.8516, 0.5562, 0.7359], ["O", 0.882, 0.6124, 0.3482], ["La", 0.4302, 0.0612, 0.9983], ["La", 0.3134, 0.5502, 0.657], ["O", 0.4524, 0.2504, 0.9249], ["O", 0.7867, 0.7108, 0.1127], ["La", 0.0028, 0.3428, 0.0705], ["O", 0.8686, 0.0895, 0.4834], ["O", 0.9734, 0.1446, 0.9731], ["O", 0.6352, 0.7858, 0.3291], ["La", 0.2525, 0.2432, 0.2111], ["O", 0.4011, 0.3945, 0.2566], ["O", 0.6527, 0.7648, 0.5796], ["Hf", 0.0509, 0.0003, 0.3282], ["O", 0.2686, 0.9835, 0.6544], ["O", 0.3648, 0.708, 0.9579], ["O", 0.815, 0.3487, 0.5477], ["O", 0.2587, 0.9311, 0.0149], ["La", 0.3378, 0.7982, 0.1553], ["La", 0.282, 0.8582, 0.816], ["O", 0.581, 0.5769, 0.4426], ["O", 0.5445, 0.5723, 0.093], ["O", 0.6868, 0.1911, 0.0946], ["La", 0.0282, 0.0398, 0.6487], ["La", 0.7647, 0.2145, 0.2872], ["O", 0.9755, 0.5452, 0.0672], ["O", 0.323, 0.4539, 0.4859], ["La", 0.2175, 0.2701, 0.5229], ["La", 0.5081, 0.372, 0.4369], ["La", 0.1623, 0.5863, 0.9647], ["O", 0.7007, 0.0171, 0.3023], ["O", 0.2061, 0.405, 0.0909], ["La", 0.2499, 0.8607, 0.4913], ["Hf", 0.9291, 0.8743, 0.8957], ["La", 0.2641, 0.5251, 0.2967], ["O", 0.6196, 0.6752, 0.8319], ["La", 0.5041, 0.055, 0.3234], ["La", 0.8121, 0.568, 0.9411], ["Hf", 0.1005, 0.0346, 0.0264], ["O", 0.3775, 0.1839, 0.4345], ["O", 0.6324, 0.2278, 0.7278], ["La", 0.4569, 0.0791, 0.6274], ["O", 0.9102, 0.3384, 0.2467], ["Hf", 0.4975, 0.5937, 0.9289], ["La", 0.9567, 0.3676, 0.7271], ["O", 0.8707, 0.1683, 0.721], ["La", 0.2431, 0.2894, 0.8596], ["Hf", 0.5113, 0.7441, 0.4562], ["La", 0.5383, 0.348, 0.1028], ["La", 0.6793, 0.5701, 0.6342], ["O", 0.2302, 0.1589, 0.0126], ["O", 0.1232, 0.0832, 0.462], ["O", 0.1831, 0.6653, 0.1575], ["La", 0.6562, 0.8732, 0.7616], ["O", 0.9675, 0.7083, 0.8895], ["La", 0.7788, 0.1744, 0.9126], ["O", 0.1154, 0.2294, 0.6966], ["O", 0.6672, 0.0162, 0.6134], ["O", 0.648, 0.3854, 0.2741], ["O", 0.0681, 0.5014, 0.5878], ["Hf", 0.7508, 0.1795, 0.5874], ["O", 0.4345, 0.1707, 0.1692], ["O", 0.6241, 0.1988, 0.456], ["O", 0.3731, 0.2681, 0.6913], ["O", 0.0978, 0.4252, 0.865], ["O", 0.608, 0.4421, 0.9009], ["O", 0.3756, 0.4805, 0.8537], ["O", 0.1421, 0.3648, 0.3495], ["La", 0.714, 0.8988, 0.142], ["O", 0.1813, 0.8962, 0.2924], ["O", 0.0527, 0.8485, 0.5401], ["O", 0.9911, 0.8966, 0.065], ["O", 0.1851, 0.6867, 0.7599], ["O", 0.7665, 0.9438, 0.9351]]}, "structure_after_r2scan": {"lattice_angstrom": [[11.522, 0.061, 0.292], [0.061, 11.522, -0.152], [0.292, -0.152, 11.312]], "sites_fractional": [["O", 0.891, 0.8664, 0.7317], ["O", 0.941, 0.8709, 0.3517], ["O", 0.554, 0.4722, 0.6505], ["La", 0.671, 0.5825, 0.2583], ["O", 0.4018, 0.7509, 0.6218], ["La", 0.9592, 0.4336, 0.3949], ["La", 0.7542, 0.9057, 0.4338], ["La", 0.9646, 0.7157, 0.2007], ["O", 0.4973, 0.9665, 0.8083], ["O", 0.3574, 0.7345, 0.3686], ["O", 0.4818, 0.9335, 0.4734], ["O", 0.0619, 0.1113, 0.1969], ["O", 0.4763, 0.9272, 0.1367], ["Hf", 0.5296, 0.3574, 0.7835], ["La", 0.0189, 0.6851, 0.6795], ["O", 0.0835, 0.9416, 0.8602], ["O", 0.8535, 0.3557, 0.9086], ["O", 0.8388, 0.5645, 0.7315], ["O", 0.8408, 0.5987, 0.3719], ["La", 0.4146, 0.0576, 0.9873], ["La", 0.3491, 0.5636, 0.6638], ["O", 0.4576, 0.2485, 0.9117], ["O", 0.7794, 0.696, 0.116], ["La", 0.9974, 0.3356, 0.0467], ["O", 0.8708, 0.0972, 0.4327], ["O", 0.9604, 0.1236, 0.9628], ["O", 0.6215, 0.7789, 0.3191], ["La", 0.2384, 0.2517, 0.1993], ["O", 0.3957, 0.3836, 0.2661], ["O", 0.6602, 0.757, 0.5675], ["Hf", 0.034, 0.0168, 0.3416], ["O", 0.2884, 0.0163, 0.6742], ["O", 0.3503, 0.7076, 0.9663], ["O", 0.8171, 0.3502, 0.5335], ["O", 0.2502, 0.934, 0.0149], ["La", 0.3078, 0.8065, 0.1621], ["La", 0.2809, 0.8501, 0.7968], ["O", 0.5511, 0.5767, 0.4349], ["O", 0.5042, 0.5766, 0.1212], ["O", 0.677, 0.1976, 0.0764], ["La", 0.0478, 0.0407, 0.6816], ["La", 0.7641, 0.2028, 0.262], ["O", 0.967, 0.5352, 0.0736], ["O", 0.3227, 0.4569, 0.4987], ["La", 0.2242, 0.2721, 0.5256], ["La", 0.5087, 0.3614, 0.4423], ["La", 0.1592, 0.583, 0.9718], ["O", 0.6982, 0.0015, 0.2601], ["O", 0.2107, 0.3986, 0.068], ["La", 0.264, 0.9072, 0.4862], ["Hf", 0.9279, 0.8691, 0.9062], ["La", 0.283, 0.5356, 0.3138], ["O", 0.6208, 0.7064, 0.9031], ["La", 0.5006, 0.0578, 0.3093], ["La", 0.8058, 0.5638, 0.9373], ["Hf", 0.0937, 0.0303, 0.0308], ["O", 0.38, 0.1733, 0.4425], ["O", 0.6441, 0.2364, 0.7164], ["La", 0.4787, 0.0876, 0.636], ["O", 0.9122, 0.3245, 0.2318], ["Hf", 0.4913, 0.6027, 0.9526], ["La", 0.9595, 0.3703, 0.7175], ["O", 0.8814, 0.1701, 0.6984], ["La", 0.2527, 0.3, 0.8558], ["Hf", 0.507, 0.75, 0.4624], ["La", 0.5283, 0.342, 0.0995], ["La", 0.7216, 0.5581, 0.5755], ["O", 0.2124, 0.1605, 0.9986], ["O", 0.1168, 0.0783, 0.4797], ["O", 0.1649, 0.6583, 0.1832], ["La", 0.6679, 0.859, 0.7557], ["O", 0.9646, 0.7032, 0.8967], ["La", 0.773, 0.1639, 0.896], ["O", 0.1243, 0.2352, 0.7022], ["O", 0.6932, 0.0165, 0.613], ["O", 0.6413, 0.3744, 0.272], ["O", 0.0431, 0.4995, 0.574], ["Hf", 0.7643, 0.1793, 0.5704], ["O", 0.4216, 0.1686, 0.1603], ["O", 0.6297, 0.1859, 0.4485], ["O", 0.393, 0.2918, 0.6814], ["O", 0.0938, 0.43, 0.8572], ["O", 0.6047, 0.4524, 0.9185], ["O", 0.3883, 0.4857, 0.8531], ["O", 0.1508, 0.3699, 0.3509], ["La", 0.6679, 0.8631, 0.1103], ["O", 0.1837, 0.9262, 0.2964], ["O", 0.1274, 0.8431, 0.6139], ["O", 0.9856, 0.8904, 0.0786], ["O", 0.1952, 0.6647, 0.7729], ["O", 0.7629, 0.9381, 0.9349]]}, "run_times": ["r²SCAN and HSE06 on the channel in our DFT code, 2 runs (3 to 12 atoms): 8 to 30 s each on 16 vCPUs (AMD EPYC, Intel Xeon).", "melt, quench and vibrations of the glass with PET-MAD, 6 runs (91 atoms): 1,328 to 1,493 s each on 4 vCPUs (AMD EPYC).", "r²SCAN relaxation of the glass in our DFT code, 6 runs (91 atoms): 168 to 348 s each on 16 vCPUs (AMD EPYC, Intel Xeon).", "levels of the glass in our DFT code, once with HSE06 and twice with dielectric-dependent PBE0, 6 runs (91 atoms): 283 to 843 s each on 16 vCPUs (AMD EPYC, Intel Xeon).", "melt and quench of the film with PET-MAD, 16 runs (116 atoms): 795 to 1,957 s each on 4 vCPUs (AMD EPYC, Intel Xeon).", "relaxation of the sheet on the film with PET-MAD and D3, 16 runs (152 atoms): 352 to 572 s each on 4 vCPUs (AMD EPYC).", "r²SCAN+rVV10 relaxation of the stack in our DFT code, 16 runs (152 atoms): 82 to 205 s each on 16 vCPUs (AMD EPYC, Intel Xeon)."]}